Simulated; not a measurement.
{"material": "amorphous SiO₂/largely crystalline HfO₂ with an oxide layer of 75% Ti and 25% Li", "family": "dipole layers between amorphous silica and largely crystalline hafnia", "design": {"dopant": "Li", "codopant": "Ti", "share": 75}, "added_cations_1e14_per_cm2": {"Li": 1.81, "Ti": 5.44}, "method": "Learned potentials made this structure. NEP89 quenched the two films, and PET-MAD relaxed them, and then, with every mass set to 25 u, melted the middle of the stack at 5000 K, held it at 3200 K for 4.5 ps, cooled it to 1400 K in 9 ps and then to 100 K, and relaxed it. r²SCAN at 500 eV (PAW, Γ point, dipole correction) then relaxed it for up to 12 steps, towards 0.12 eV/Å. Atoms tagged 0 stayed where the potentials put them, and those tagged 2 moved as one body. The undoped stacks' and crystalline oxides' values were calculated beforehand in the DFT code, with the same PAW files. A threshold shift is the vacuum step of a blank, which is the same stack with a layer of HfO₂, less this stack's.", "check_against_measurements": "This method missed its check: for six elements, differences between mean shifts were 0.32 V off, where 0.25 was allowed and predicting no change gives 0.44. That supports a large change's direction, and not its size. The other quantities are unchecked. No measured shift was compared for Li. Measured with Ti alone, in other stacks: about +0.25 V for 1 nm of its oxide (Maeng et al., Applied Physics Letters 96, 082905, 2010).", "limits": "There is no silicon channel, gate metal or fixed charge, and the layer was put at the interface by hand. The potentials have no explicit long-range electrostatics. PET-MAD's energies favour large dipoles more than r²SCAN's do, so it probably exaggerates differences between layers. The slab's free faces can set its gap. The melt's height is fixed by an assumed volume for each oxide, which the added thickness mostly repeats.", "note": "This is one small glass. Its step scatters from glass to glass by 0.6 to 1.2 V, depending on the layer, so only the mean of many is a prediction. A state's shares are as the DFT code divides it among the atoms, and another division would give other shares.", "zero_of_the_shifts": "The blank only adds HfO₂ to HfO₂, which should shift nothing, yet its vacuum step lies 0.26 ± 0.05 V from that of the stack with no layer, for an unknown cause. So the zero of these shifts is unsure by about that much, and those from the blank were mostly more negative than the measured ones.", "threshold_shift_of_all_cells_V": {"mean": -0.454, "standard_error": 0.077, "cells": 128, "mean_from_the_stack_with_no_layer": -0.189}, "r2SCAN": {"vacuum_step_hafnia_less_silica_eV": -0.645, "slab_gap_eV": 2.908, "highest_filled_state_shares": {"O": 0.95, "Si": 0.0, "Hf": 0.05, "Ti": 0.0, "Li": 0.0}, "lowest_empty_state_shares": {"O": 0.2, "Si": 0.01, "Hf": 0.01, "Ti": 0.77, "Li": 0.0}, "threshold_shift_V": -0.457, "largest_force_left_eV_per_angstrom": 0.09, "dopants": {"Li": {"effective_coordination_number": 2.69, "oxygen_bond_angstrom": 1.982, "share_of_its_oxygens_on_Si": 0.33, "share_of_its_oxygens_on_Hf": 0.83}, "Ti": {"effective_coordination_number": 4.14, "oxygen_bond_angstrom": 1.856, "share_of_its_oxygens_on_Si": 0.5, "share_of_its_oxygens_on_Hf": 0.54}}, "Si_O_Si_bridges": 41, "oxygens_on_one_Si": 14, "O_O_bonds": 0}, "structure_from_the_learned_potentials": {"cell_angstrom": [10.5, 10.5, 28.0], "elements": "O Si O Si O O Si Si O Si O Si O O O O Si O O O O Si Si O O O Si O O O O O Si O O O O Si O O O O Si O O Si Si Si O O O Si O O Si O O O O O O Si Si O O O O O Si Si Si Si O O O O O Hf O Hf O Hf O O O O Hf O O O Hf O O O Hf Hf O O O O O Hf O O O Hf O O O O O Hf Hf Hf Hf Hf Hf O O Hf O O O O Hf Hf O Hf O O Hf O Hf O O O O Hf Hf Hf O O O O O Ti Ti O Ti Li O O Li Ti O O O O Ti O O O Ti O O", "tags": "110001111000001110101000011001101010100010010100000011001001111111111100121211121111221212211211111221221222122112122122212212122222111122121211111111111111111111111", "positions_angstrom": [[0.369, 3.16, 17.095], [6.669, 9.858, 14.159], [5.775, 4.204, 5.292], [0.482, 7.724, 5.935], [7.397, 4.171, 7.302], [2.648, 3.504, 9.677], [5.934, 0.85, 9.865], [2.185, 2.114, 10.409], [6.388, 6.573, 12.743], [7.151, 4.893, 5.855], [1.87, 5.605, 8.17], [2.647, 4.184, 8.181], [4.549, 8.046, 6.193], [10.038, 4.964, 7.166], [6.606, 2.235, 9.281], [6.628, 5.419, 10.376], [6.237, 6.782, 9.608], [0.224, 9.252, 5.391], [7.618, 7.638, 9.414], [6.677, 8.81, 7.306], [3.248, 1.752, 11.599], [1.114, 0.074, 5.843], [10.056, 5.0, 5.535], [2.691, 8.866, 8.096], [0.391, 0.531, 7.211], [5.059, 2.432, 13.603], [1.226, 4.158, 13.568], [0.072, 7.45, 7.51], [1.223, 1.496, 5.062], [10.271, 5.771, 9.726], [10.267, 10.195, 11.409], [8.544, 4.627, 5.031], [3.038, 10.006, 9.274], [0.797, 4.043, 5.055], [10.252, 8.031, 14.569], [3.434, 2.932, 5.346], [7.002, 10.165, 9.675], [5.918, 7.465, 6.824], [4.088, 4.281, 7.445], [10.306, 6.548, 5.053], [2.556, 9.168, 10.57], [8.363, 1.619, 7.396], [0.286, 5.98, 8.191], [7.076, 3.949, 12.497], [2.669, 10.062, 5.896], [7.212, 5.421, 11.905], [9.507, 0.617, 8.019], [7.537, 9.067, 8.651], [5.611, 6.534, 8.116], [2.092, 7.518, 5.883], [8.942, 9.605, 8.124], [4.738, 3.371, 6.249], [8.618, 1.742, 11.899], [9.66, 1.283, 9.463], [7.131, 2.637, 7.786], [1.788, 3.089, 7.308], [8.751, 5.981, 11.938], [5.706, 2.26, 7.019], [6.842, 6.506, 5.887], [6.431, 9.207, 12.666], [4.56, 0.144, 9.306], [9.908, 1.248, 11.046], [5.523, 7.892, 12.265], [5.314, 7.674, 10.648], [4.14, 8.12, 13.066], [2.159, 0.887, 9.329], [5.887, 1.236, 11.434], [0.749, 2.179, 11.176], [3.52, 2.224, 13.129], [10.293, 5.901, 11.359], [1.808, 2.898, 5.671], [3.081, 8.616, 6.531], [9.181, 6.478, 16.127], [2.05, 8.985, 22.965], [8.878, 0.263, 19.28], [5.55, 8.983, 22.961], [9.01, 7.881, 18.616], [0.3, 6.927, 18.86], [0.444, 8.33, 17.094], [3.801, 2.586, 22.527], [5.51, 2.676, 18.884], [3.733, 1.554, 18.831], [6.62, 0.633, 16.958], [5.593, 7.93, 19.168], [3.803, 4.055, 21.136], [7.302, 4.054, 21.145], [5.481, 4.176, 17.578], [2.059, 6.542, 22.91], [0.694, 5.69, 17.237], [0.3, 4.058, 21.149], [7.3, 2.581, 22.532], [2.76, 3.656, 13.293], [5.56, 0.108, 19.295], [9.05, 6.541, 22.917], [3.812, 6.822, 18.881], [2.174, 9.442, 17.504], [3.222, 1.033, 14.277], [1.842, 9.622, 13.157], [2.086, 5.437, 19.325], [2.054, 3.734, 22.957], [7.304, 1.329, 20.946], [8.925, 8.405, 16.433], [3.809, 6.583, 20.951], [0.293, 1.332, 20.951], [9.177, 5.364, 19.14], [5.553, 5.172, 21.433], [0.298, 9.304, 21.152], [7.303, 6.582, 20.955], [5.205, 9.883, 14.958], [3.799, 9.303, 21.145], [9.048, 3.733, 22.965], [9.193, 4.637, 17.109], [2.119, 4.166, 17.708], [3.802, 7.834, 22.538], [4.815, 1.504, 15.634], [0.3, 7.837, 22.545], [9.05, 5.174, 21.441], [2.216, 0.107, 19.181], [5.552, 1.29, 22.897], [7.3, 7.834, 22.541], [3.799, 1.328, 20.946], [2.384, 8.331, 15.375], [7.302, 9.301, 21.147], [5.552, 6.539, 22.911], [5.537, 9.36, 17.662], [0.299, 2.586, 22.535], [2.212, 2.785, 19.083], [5.551, 10.417, 21.428], [0.302, 6.584, 20.96], [9.048, 8.985, 22.969], [2.049, 10.421, 21.434], [5.548, 3.731, 22.958], [7.268, 6.776, 18.804], [1.237, 5.456, 14.571], [3.702, 2.825, 16.913], [8.161, 2.777, 17.757], [2.049, 1.294, 22.902], [9.049, 10.421, 21.435], [7.319, 1.319, 18.876], [2.053, 5.174, 21.435], [3.956, 0.274, 17.147], [9.046, 1.29, 22.908], [8.763, 3.516, 15.418], [6.112, 3.019, 15.961], [0.453, 7.329, 11.722], [0.3, 1.802, 15.79], [7.861, 2.106, 15.975], [3.88, 8.269, 17.394], [3.271, 9.325, 14.178], [8.719, 7.715, 13.474], [0.603, 2.81, 14.241], [7.179, 5.302, 17.357], [0.604, 1.52, 19.127], [1.117, 9.024, 11.66], [9.25, 0.835, 15.929], [1.361, 0.551, 16.46], [3.817, 5.381, 17.366], [7.029, 8.13, 17.124], [0.814, 7.031, 15.482], [7.841, 8.98, 14.776], [2.038, 7.961, 19.031], [7.075, 0.982, 14.181], [6.918, 2.133, 12.59], [0.534, 4.709, 12.173], [5.524, 5.416, 19.306]]}, "structure_after_r2SCAN": {"cell_angstrom": [10.5, 10.5, 28.0], "elements": "O Si O Si O O Si Si O Si O Si O O O O Si O O O O Si Si O O O Si O O O O O Si O O O O Si O O O O Si O O Si Si Si O O O Si O O Si O O O O O O Si Si O O O O O Si Si Si Si O O O O O Hf O Hf O Hf O O O O Hf O O O Hf O O O Hf Hf O O O O O Hf O O O Hf O O O O O Hf Hf Hf Hf Hf Hf O O Hf O O O O Hf Hf O Hf O O Hf O Hf O O O O Hf Hf Hf O O O O O Ti Ti O Ti Li O O Li Ti O O O O Ti O O O Ti O O", "tags": "110001111000001110101000011001101010100010010100000011001001111111111100121211121111221212211211111221221222122112122122212212122222111122121211111111111111111111111", "positions_angstrom": [[0.571, 3.107, 16.965], [6.81, 9.808, 14.066], [5.775, 4.204, 5.292], [0.482, 7.724, 5.935], [7.397, 4.171, 7.302], [2.664, 3.507, 9.668], [5.956, 0.841, 9.86], [2.244, 2.094, 10.379], [6.428, 6.538, 12.711], [7.151, 4.893, 5.855], [1.87, 5.605, 8.17], [2.647, 4.184, 8.181], [4.549, 8.046, 6.193], [10.038, 4.964, 7.166], [6.61, 2.237, 9.278], [6.725, 5.4, 10.346], [6.287, 6.754, 9.588], [0.224, 9.252, 5.391], [7.652, 7.628, 9.382], [6.677, 8.81, 7.306], [3.353, 1.72, 11.517], [1.114, 0.074, 5.843], [10.056, 5.0, 5.535], [2.691, 8.866, 8.096], [0.391, 0.531, 7.211], [5.189, 2.478, 13.513], [1.359, 4.126, 13.456], [0.072, 7.45, 7.51], [1.223, 1.496, 5.062], [10.262, 5.752, 9.709], [10.326, 10.155, 11.367], [8.544, 4.627, 5.031], [3.072, 10.005, 9.262], [0.797, 4.043, 5.055], [10.458, 8.028, 14.43], [3.434, 2.932, 5.346], [7.024, 10.161, 9.679], [5.918, 7.465, 6.824], [4.088, 4.281, 7.445], [10.306, 6.548, 5.053], [2.627, 9.188, 10.578], [8.363, 1.619, 7.396], [0.286, 5.98, 8.191], [7.201, 3.945, 12.468], [2.669, 10.062, 5.896], [7.294, 5.418, 11.884], [9.507, 0.617, 8.019], [7.537, 9.067, 8.651], [5.611, 6.534, 8.116], [2.092, 7.518, 5.883], [8.942, 9.605, 8.124], [4.738, 3.371, 6.249], [8.701, 1.719, 11.88], [9.692, 1.287, 9.453], [7.131, 2.637, 7.786], [1.788, 3.089, 7.308], [8.825, 6.014, 11.941], [5.706, 2.26, 7.019], [6.842, 6.506, 5.887], [6.529, 9.162, 12.58], [4.598, 0.13, 9.275], [9.977, 1.213, 11.028], [5.592, 7.864, 12.215], [5.357, 7.639, 10.61], [4.2, 8.116, 12.983], [2.205, 0.889, 9.277], [5.948, 1.195, 11.43], [0.825, 2.126, 11.166], [3.658, 2.219, 13.034], [10.357, 5.89, 11.336], [1.808, 2.898, 5.671], [3.081, 8.616, 6.531], [9.405, 6.469, 15.976], [2.278, 8.946, 22.817], [9.103, 0.237, 19.106], [5.778, 8.943, 22.813], [9.226, 7.844, 18.476], [0.514, 6.883, 18.727], [0.649, 8.284, 16.968], [4.029, 2.546, 22.379], [5.723, 2.642, 18.72], [3.951, 1.524, 18.704], [6.817, 0.61, 16.814], [5.81, 7.893, 19.017], [4.031, 4.016, 20.988], [7.53, 4.014, 20.997], [5.7, 4.154, 17.431], [2.287, 6.502, 22.762], [0.896, 5.643, 17.1], [0.528, 4.018, 21.0], [7.528, 2.541, 22.384], [2.894, 3.652, 13.145], [5.789, 0.066, 19.15], [9.278, 6.502, 22.768], [4.031, 6.784, 18.737], [2.38, 9.395, 17.402], [3.405, 1.013, 14.169], [1.901, 9.658, 13.155], [2.303, 5.397, 19.173], [2.282, 3.694, 22.809], [7.532, 1.289, 20.798], [9.13, 8.392, 16.308], [4.036, 6.544, 20.803], [0.521, 1.292, 20.802], [9.394, 5.33, 18.991], [5.781, 5.133, 21.285], [0.526, 9.264, 21.003], [7.531, 6.542, 20.806], [5.368, 9.81, 14.892], [4.027, 9.264, 20.996], [9.276, 3.693, 22.817], [9.404, 4.61, 16.964], [2.336, 4.127, 17.563], [4.03, 7.795, 22.39], [5.015, 1.481, 15.524], [0.528, 7.797, 22.397], [9.278, 5.134, 21.293], [2.432, 0.078, 19.055], [5.78, 1.25, 22.749], [7.528, 7.794, 22.393], [4.027, 1.289, 20.797], [2.564, 8.295, 15.277], [7.53, 9.261, 20.999], [5.78, 6.5, 22.763], [5.743, 9.319, 17.511], [0.527, 2.546, 22.387], [2.43, 2.752, 18.933], [5.779, 10.378, 21.28], [0.53, 6.544, 20.811], [9.276, 8.945, 22.821], [2.277, 10.381, 21.286], [5.776, 3.692, 22.81], [7.486, 6.745, 18.662], [1.399, 5.417, 14.453], [3.917, 2.801, 16.76], [8.378, 2.758, 17.622], [2.276, 1.254, 22.754], [9.277, 10.381, 21.287], [7.534, 1.277, 18.734], [2.281, 5.134, 21.287], [4.149, 0.243, 17.029], [9.274, 1.251, 22.76], [8.955, 3.504, 15.272], [6.326, 2.992, 15.816], [0.564, 7.297, 11.676], [0.5, 1.747, 15.675], [8.065, 2.096, 15.847], [4.086, 8.229, 17.262], [3.392, 9.335, 14.103], [8.892, 7.702, 13.379], [0.777, 2.765, 14.124], [7.402, 5.274, 17.208], [0.823, 1.49, 18.982], [1.193, 9.015, 11.674], [9.438, 0.804, 15.77], [1.556, 0.49, 16.335], [4.031, 5.347, 17.223], [7.253, 8.102, 16.992], [0.979, 6.997, 15.363], [8.026, 8.962, 14.643], [2.252, 7.919, 18.905], [7.168, 0.941, 14.089], [7.002, 2.127, 12.545], [0.601, 4.672, 12.096], [5.748, 5.379, 19.153]]}, "run_times": ["melt and quench of 2 cells with the learned potential PET-MAD, 64 runs (165 atoms): 2,270 to 5,485 s each on 4 vCPUs (AMD EPYC, Intel Xeon).", "r²SCAN relaxation, 128 runs (165 atoms): 124 to 843 s each on 16 vCPUs (AMD EPYC, Intel Xeon).", "HSE06 single point, 4 runs (165 atoms): 485 to 1,230 s each on 16 vCPUs (AMD EPYC, Intel Xeon)."]}